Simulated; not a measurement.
{"formula": "CeZnSbO", "space_group": "P4/nmm", "property": "orbital make-up of the electronic states", "method": {"name": "r²SCAN, with Löwdin's projections of the states", "program": "our DFT code", "known_error": "In our tests on 61 crystals, our DFT code and VASP agreed within 0.05 eV on a centre and 1 point on a share nine times in ten, but another choice of orbitals often changes a share by 10 to 60% of itself, and typically moves a centre by 0.1 eV, or by 0.3 for an early metal's d and 0.7 for a metal's p."}, "notes": ["Our DFT code projects the states on free atoms' orbitals, made orthogonal by Löwdin's method, and our own script averages over energy, so counts and shares are approximate.", "A shell's centre is the mean energy of the middle 80% of its filled states, over all its element's atoms, and its marks are the means around their 10% and 90% points. Its count includes its share of the bonds, so a formally empty shell has one too.", "What a shell has below the lowest energy that is counted, as in the 2s bands of N, O and F, is left out, so its count can be short.", "In our tests against measurement (in arXiv:1505.05245 and arXiv:2007.11150), r²SCAN put the d states of Zn and Cd 1.6 to 3.2 eV too high.", "Energies are from the Fermi level, and states are counted down to −12 eV, or −17 for Zn 3d and Sb 5s. A shell may have gaps between its marks, so its centre is a mean and needn't be a level. Weight in a distant band can pull a mark far out, and the centre too.", "Densities of states are of both spins, and are converged to about 5%, except beside narrow peaks and in dips. Those at the Fermi level are averaged over about 0.1 eV, so beside a steep edge they take in its tail.", "The rest of the states lies in shells that aren't named, such as most elements' outer s, or in no orbital, as between the atoms. Most metals' empty p shells aren't projected on, so their neighbours' counts and shares take in part of that weight.", "The d shell of Ce is wide enough to take in part of the neighbours' states, so its weight in the filled states and at the Fermi level can be too high.", "These states are calculated without spin–orbit coupling, which would split Ce 4f and Sb 5p.", "The remaining notes are on the crystal's structure and ground state.", "r²SCAN leaves the 4f electron of trivalent Ce at the Fermi level, which can make an insulator a metal. A partly filled 4f shell has several states in r²SCAN, and a calculation can end in one that is up to 0.1 eV per atom above the lowest.", "r²SCAN can give a metal moments that are too large, or that the real one lacks, and can choose the wrong order."], "caution": "Some of these results are doubtful; see the notes after them.", "values": {"filled_shells": {"Ce 5d": {"electrons_per_atom": 1.4, "centre_eV": -4.84, "lower_mark_eV": -7.1, "upper_mark_eV": -2.1}, "Ce 4f": {"electrons_per_atom": 1.2, "centre_eV": -0.58, "lower_mark_eV": -4.0, "upper_mark_eV": -0.1}, "Zn 3d": {"electrons_per_atom": 10.0, "centre_eV": -8.11, "lower_mark_eV": -8.4, "upper_mark_eV": -7.8}, "Sb 5s": {"electrons_per_atom": 1.7, "centre_eV": -9.87, "lower_mark_eV": -11.2, "upper_mark_eV": -5.5}, "Sb 5p": {"electrons_per_atom": 4.3, "centre_eV": -3.05, "lower_mark_eV": -6.0, "upper_mark_eV": -1.2}, "O 2p": {"electrons_per_atom": 4.7, "centre_eV": -4.84, "lower_mark_eV": -5.6, "upper_mark_eV": -3.9}}, "states_at_the_fermi_level_per_eV_per_atom": 0.03, "mean_states_per_eV_per_atom_in_ranges_from_the_fermi_level": {"−1.5 to 0 eV": 0.29, "−0.3 to 0 eV": 0.77, "0 to 0.3 eV": 0.015, "0 to 1.5 eV": 1.02}, "shares_at_the_fermi_level_percent": {"Ce 4f": 89, "Sb 5p": 4, "O 2p": 2, "Ce 5d": 2, "the rest": 3}, "states_at_the_fermi_level_per_eV_per_atom_of_its_element": {"Ce 5d": 0.002, "Ce 4f": 0.11, "Zn 3d": 0.0, "Sb 5s": 0.0, "Sb 5p": 0.004, "O 2p": 0.003}}, "structure": {"origin_choice": 2, "cell": {"a": 4.191, "c": 9.551}, "sites": [["Ce", "2c", 0.25, 0.25, 0.3809], ["Zn", "2a", 0.75, 0.25, 0], ["Sb", "2c", 0.25, 0.25, 0.8199], ["O", "2b", 0.75, 0.25, 0.5]], "relaxed_in": "r²SCAN", "starting_structure": "a calculated one from the Materials Project"}, "ground_state": {"method": "r²SCAN", "program": "our DFT code", "energy_above_hull_meV_per_atom": 0, "magnetic_order": "ferromagnetic", "kind_of_order_is_decided_in_this_method": false}, "notes_on_the_results": {"notes": ["Averaged over about 0.1 eV, the curve that gives the ranges' means has 0.086 at its own Fermi level, so the figures at the Fermi level depend much on how the states are smeared and sampled.", "Within 1.5 eV of the Fermi level the density of states, per eV and atom and averaged over about 0.1 eV, is highest (3.36) at the upper end of that range. Within 1.5 eV of the Fermi level it is lowest (0.015) at +0.10 eV.", "The remaining notes are on the crystal's structure and ground state.", "The magnetic order is undecided, since the lowest states are too close to rank with confidence.", "A distortion to a lower symmetry strains the crystal by up to 0.4% and shifts atoms by up to 0.03 Å, which is averaged out in the structure that is given.", "The ground state's bands, in r²SCAN, touch or overlap only slightly, and that functional can close a real gap."]}, "run_times": {"this_property": ["Our DFT code, r²SCAN single point with density of states (16 atoms, 180 k-points, 896-point k-mesh for the density of states, spin-polarised): 7.2 min on 16 vCPUs (AMD EPYC)."]}}